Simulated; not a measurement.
{"formula": "SrCaMgSi2O7", "space_group": "P2_1", "property": "large polarons", "method": {"name": "r²SCAN, by Fröhlich's model and Feynman's solution of it, from the band masses, the Born charges and the vibrations at Γ", "program": "dft", "known_error": "In our tests on six simple semiconductors and halides, the electrons' coupling lay within 20% of the value that follows from measurements in five (listed by Devreese, arXiv:cond-mat/0004497) and was half of it in CuCl (whose measured phonon we took from memory), and holes, edges of d or f bands and compounds of Pb, Bi or Po weren't tested."}, "notes": ["Masses are in electron masses, at the polar phonons' energy from each band edge, and α is the Fröhlich coupling. The model leaves out short-range forces, which can trap a carrier whatever its α.", "Here k is in the reciprocal vectors of the cell that is given.", "The remaining notes are on the crystal's structure and ground state.", "The gap in r²SCAN is typically 20 to 30% too narrow, by our tests."], "structure": {"cell": {"a": 5.075, "b": 7.948, "c": 7.895, "beta": 91.08}, "sites": [["Sr", "2a", 0.0132, 0, 0.0874], ["Ca", "2a", -0.005, 0.6573, 0.4153], ["Mg", "2a", 0.4963, 0.8335, 0.7464], ["Si", "2a", 0.4296, 0.4766, 0.6015], ["Si", "2a", 0.4448, 0.1958, 0.8803], ["O", "2a", 0.2395, 0.696, 0.1216], ["O", "2a", 0.255, 0.9834, 0.3997], ["O", "2a", 0.2777, 0.4168, 0.429], ["O", "2a", 0.2941, 0.0247, 0.8207], ["O", "2a", 0.2835, 0.6486, 0.6606], ["O", "2a", 0.3112, 0.2546, 0.056], ["O", "2a", 0.3258, 0.3344, 0.7402]], "relaxed_in": "r²SCAN", "starting_structure": "a calculated one from the Materials Project"}, "values": {"electron_frohlich_coupling": 2.94, "electron_polaron_binding_meV": 164, "electron_polaron_mass_m_e": 0.9, "hole_frohlich_coupling": 10.8, "hole_polaron_binding_meV": null, "hole_polaron_mass_m_e": null, "mean_longitudinal_polar_phonon_meV": 54}, "ground_state": {"method": "r²SCAN", "program": "dft", "energy_above_hull_meV_per_atom": 11, "magnetic_order": "none"}, "notes_on_the_results": {"notes": ["ε∞ is 2.73 and ε₀ is 9.00, and 1/ε∞ − 1/ε₀, as a mean over directions, is 0.254. The longitudinal polar modes that screen most lie between 22 and 131 meV. One mean stands for them only roughly.", "Electrons, at Γ: the conductivity mass is 0.48, and α uses ⟨√m⟩² = 0.48. Summed over the polar modes, α is 2.94, and with a mean phonon of 54 meV the length √(ħ/2mω) is 12.2 Å. The polaron is bound by 164 meV, and its mass is 0.90.", "Holes, at the zone-boundary point k = (0.5, 0, 0): the conductivity mass is 4.7, and α uses ⟨√m⟩² = 6.1, over 2 bands. Summed over the polar modes, α is 10.80, and with a mean phonon of 53 meV the length √(ħ/2mω) is 3.4 Å. The polaron is bound by 809 meV, and its mass is 1700. With the band's anisotropy, the coupling adds to the polaron's mass, to first order, as α = 16.98 would in a round band. The bands' mixing, which is left out, would make the polaron heavier. By direction and band, the masses run from about 1.3 to 90 or more, so one mass stands for them only roughly. The polaron's binding and mass count as no value, since so strongly coupled a carrier may well trap itself and hop, which a large polaron's model doesn't describe. Many carriers would lie further from the edge than the band was followed, so the conductivity mass and the polaron's mass are rough.", "Each band within 0.12 eV of an edge is calculated out to 0.4 Å⁻¹ from it, and interpolated smoothly between the calculated directions. The conductivity mass is from the carriers' mean squared speed in those bands, by Boltzmann's weights. Their kT is set to two fifths of the phonons' energy, so that a parabolic band's current would be carried at that energy.", "For the coupling and the range of masses, a band is taken as a parabola in each direction, which understates α and the polaron's mass where it flattens further out. Where it doesn't reach the phonons' energy, the parabola is fitted where it comes nearest to that, and is rough. In the coupling, a split-off band counts by its Boltzmann factor at 300 K, or is left out if it's over 0.04 eV away and flat in some direction. A polaron's mass is the conductivity mass times the factor that Feynman's whole solution gives for the ellipsoid that best fits its band."]}, "run_times": {"this_property": ["r²SCAN DFPT Γ-point phonons, permittivity and Born charges with their ground state (24 atoms, 36 k-points, further k-points of its own for the field's response): 57 s on 16 vCPUs (AMD EPYC).", "r²SCAN single point with band energies, 2 runs (24 atoms, 36 k-points, bands at 105 k-points): 23 s each on 16 vCPUs (AMD EPYC).", "Together these used 27 vCPU-minutes."]}}